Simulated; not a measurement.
{"formula": "Ca2Ru2Ge2C", "space_group": "C2/m", "property": "orbital make-up of the electronic states", "method": {"name": "r²SCAN, with Löwdin's projections of the states", "program": "our DFT code", "known_error": "In our tests on 61 crystals, our DFT code and VASP agreed within 0.05 eV on a centre and 1 point on a share nine times in ten, but another choice of orbitals often changes a share by 10 to 60% of itself, and typically moves a centre by 0.1 eV, or by 0.3 for an early metal's d and 0.7 for a metal's p."}, "notes": ["Our DFT code projects the states on free atoms' orbitals, made orthogonal by Löwdin's method, and our own script averages over energy, so counts and shares are approximate.", "A shell's centre is the mean energy of the middle 80% of its filled states, over all its element's atoms, and its marks are the means around their 10% and 90% points. Its count includes its share of the bonds, so a formally empty shell has one too.", "Energies are from the Fermi level, and states are counted down to −12 eV, or −17 for Ge 4s, Ge 4p and C 2p. A shell may have gaps between its marks, so its centre is a mean and needn't be a level. Weight in a distant band can pull a mark far out, and the centre too.", "Densities of states are of both spins, and are converged to about 5%, except beside narrow peaks and in dips. Those at the Fermi level are averaged over about 0.1 eV, so beside a steep edge they take in its tail.", "The rest of the states lies in shells that aren't named, such as most elements' outer s, or in no orbital, as between the atoms. Most metals' empty p shells aren't projected on, so their neighbours' counts and shares take in part of that weight.", "The empty d shell of Ca is projected on for the shares, and not for the counts.", "The d shell of Ca is wide enough to take in part of the neighbours' states, so its weight at the Fermi level can be too high."], "structure": {"cell": {"a": 11.036, "b": 4.144, "c": 7.148, "beta": 129.12}, "sites": [["Ca", "4i", 0.4353, 0, 0.7048], ["Ru", "4i", 0.1977, 0, 0.0893], ["Ge", "4i", 0.1582, 0, 0.7087], ["C", "2a", 0, 0, 0]], "relaxed_in": "r²SCAN", "starting_structure": "a calculated one from the Alexandria database"}, "values": {"filled_shells": {"Ru 4d": {"electrons_per_atom": 7.4, "centre_eV": -2.92, "lower_mark_eV": -5.7, "upper_mark_eV": -0.9}, "Ge 4s": {"electrons_per_atom": 1.5, "centre_eV": -8.92, "lower_mark_eV": -10.0, "upper_mark_eV": -4.5}, "Ge 4p": {"electrons_per_atom": 3.2, "centre_eV": -2.99, "lower_mark_eV": -5.1, "upper_mark_eV": -1.0}, "C 2p": {"electrons_per_atom": 3.2, "centre_eV": -4.24, "lower_mark_eV": -5.2, "upper_mark_eV": -1.7}}, "states_at_the_fermi_level_per_eV_per_atom": 0.34, "mean_states_per_eV_per_atom_in_ranges_from_the_fermi_level": {"−1.5 to 0 eV": 0.5, "−0.3 to 0 eV": 0.39, "0 to 0.3 eV": 0.26, "0 to 1.5 eV": 0.37}, "shares_at_the_fermi_level_percent": {"Ru 4d": 42, "Ca 3d": 20, "Ge 4p": 19, "C 2p": 7, "Ge 4s": 3, "the rest": 9}, "states_at_the_fermi_level_per_eV_per_atom_of_its_element": {"Ca 3d": 0.24, "Ru 4d": 0.51, "Ge 4s": 0.035, "Ge 4p": 0.23, "C 2p": 0.17}}, "ground_state": {"method": "r²SCAN", "program": "our DFT code", "energy_above_hull_meV_per_atom": 0, "magnetic_order": "none"}, "notes_on_the_results": {"notes": ["Within 1.5 eV of the Fermi level the density of states, per eV and atom and averaged over about 0.1 eV, is highest (0.82) at −1.40 eV. Within 1.5 eV of the Fermi level it is lowest (0.23) at +0.30 eV."]}, "run_times": {"this_property": ["Our DFT code, r²SCAN single point with density of states, 2 runs (7 atoms, 10×10×10 k-mesh, 18×18×18 k-mesh for the density of states): 48 to 63 s each on 16 vCPUs (AMD EPYC).", "Of these, the runs added for the analysis of the shells (methods run: r²SCAN) used 13 vCPU-minutes.", "Of these, the runs added for the analysis of the Fermi level (methods run: r²SCAN) used 17 vCPU-minutes.", "A calculation may also rest on runs that weren't added for it."]}}